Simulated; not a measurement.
{"reaction": "WO2F2 + SiH4 → WO2HF + SiH3F", "what": "Exchange of F in difluorodioxotungsten with SiH4, giving the hydride and SiH3–F, in the gas", "about": "Each species is calculated as one uncharged molecule in vacuum, in its lowest form found, whatever its form in a real solid, liquid or vapour. Molecules are chosen to fill series, and some have never been made.", "series": ["Exchange of X in WO2X2 with SiH4, giving the hydride and SiH3–X, in the gas", "Exchange of F in WO2F2 with a co-reactant, in the gas"], "method": {"program": "The DFT code, in Gaussian basis sets, with all electrons and scalar relativity (X2C).", "structures": "Shapes, conformers and spins were searched with the learned potential OrbMol-v2. The lowest few of each spin were then relaxed in PBE0-D3(BJ), which also gave the harmonic vibrations. That used x2c-TZVPPall on C and H, and the energies' basis on other atoms.", "energies": "Single points on those structures, each with a search for lower electronic states, in x2c-TZVPPall (quadruple zeta from K on) with added diffuse functions, and with no counterpoise correction. Open shells are unrestricted, and so is a singlet where that lowers it. Each species has the spin that is lowest in ωB97M-V, which is the main method. ωB97M(2) is a double hybrid.", "CCSD(T)": "On restricted Hartree–Fock orbitals, in x2c-TZVPPall, plus MP2's change on going to x2c-QZVPPall with added diffuse functions. Hf to Hg instead have cc-pwCVTZ-PP and cc-pwCVQZ-PP, with core potentials. The valence is correlated, with any shells just under it, and the rest is frozen. It isn't extrapolated to a complete basis.", "thermal_terms": "An ideal gas at 1 bar, of rigid rotors with PBE0-D3(BJ)'s unscaled harmonic vibrations. The entropy of modes under about 100 cm⁻¹ is damped by Grimme's formula. Only one conformer counts, so entropies and free energies of floppy molecules are rough. All the methods share these terms, and the spin–orbit shift.", "charges_and_bond_orders": "Intrinsic charges and spin populations come from the DFT code's own form of intrinsic atomic orbitals, and bond orders are Wiberg–Mayer indices in similar orbitals.", "spin_orbit_coupling": "Its shift is that of self-consistent two-component PBE0, in a triple-zeta basis with spin–orbit core potentials on heavy atoms. A light degenerate radical has its first-order lowering instead, and a free F, Cl or Br atom has its hydride's shift plus that lowering (an atom's from the DFT code's built-in PBE atom)."}, "check_against_measurements": "This reaction counts as unchecked, as the check had too few cases like it. On 30 measured exchange enthalpies (nearly all the mean, per ligand, of replacing all of a centre's halides, methyls or hydrides with HF or water), ωB97M-V is off by a mean of 5 kJ/mol (11%), and passes the marks that were set beforehand.", "check_of_the_search": "Of 139 random reactions that were searched again, with 2.5 times the effort and other random starts, 0 of 263 species and 2 of 32 saddles came out over 4 kJ/mol lower. The largest fall in a barrier was 41 kJ/mol (13%). The reaction enthalpies moved by a mean of 0.1 kJ/mol (0.04%). That leaves out 1 whose repeat hadn't ended.", "products_less_reactants": {"enthalpy_at_298_K_kJ_per_mol": {"ωB97M-V": 1.7, "PBE0-D3(BJ)": 10.3, "r²SCAN-D4": 17.9, "ωB97M(2)": 2.2, "CCSD(T)": -0.1}, "agreement": "The 5 values leave its sign open, as at least one is within 4 kJ/mol of zero. They span 18 kJ/mol.", "its_parts_kJ_per_mol": {"ωB97M-V electronic energy": 1.4, "spin–orbit shift": -1.0, "PBE0-D3(BJ) zero-point energy": 3.0, "heating to 298 K": -1.7}, "PBE0-D3(BJ)_entropy_at_298_K_J_per_mol_K": 21, "ωB97M-V_Gibbs_energy_at_1_bar_kJ_per_mol": {"298 K": -5, "500 K": -9, "700 K": -13}, "D3(BJ)_dispersion's_part_of_PBE0's_value_kJ_per_mol": 0.2}, "barrier": {"path": "One step, in the reactant's spin, in which one molecule of silane passes a hydrogen to the centre and takes the ligand, through a four-membered ring. No other mechanism was searched, and one may be faster.", "search": "It's the lowest found in 16 tries with the learned potential OrbMol-v2, refined in PBE0-D3(BJ). It was followed downhill to both sides in PBE0-D3(BJ) too.", "check_against_measurements": "This kind of step is unchecked, as the check had no such case. A check on 9 measured activation energies (of β-hydride elimination from alkyls of B, Al and Ga, and of the decay of SiH4, Si2H6 and GeH4) missed its marks, as only 5 gave a saddle in PBE0. With ωB97M-V added for such saddles, 9 of the same cases give one, and ωB97M-V is off by a mean of 10 kJ/mol (6.3%), and most on Si2H6, whose saddle lies under its products. Its changes between like molecules are 83% off, and too few are clear for a verdict.", "from_the_separate_reactants_to_the_saddle_without_tunnelling": {"enthalpy_at_298_K_kJ_per_mol": {"ωB97M-V": 62.9, "PBE0-D3(BJ)": 61.9, "r²SCAN-D4": 63.3, "ωB97M(2)": 59.5, "CCSD(T)": 63.1}, "agreement": "The 5 values agree on its sign. They span 4 kJ/mol, or 6% of ωB97M-V's.", "its_parts_kJ_per_mol": {"ωB97M-V electronic energy": 58.5, "spin–orbit shift": 0.0, "PBE0-D3(BJ) zero-point energy": 7.7, "heating to 298 K": -3.3}, "PBE0-D3(BJ)_entropy_at_298_K_J_per_mol_K": -138, "ωB97M-V_Gibbs_energy_at_1_bar_kJ_per_mol": {"298 K": 104, "500 K": 133, "700 K": 163}, "D3(BJ)_dispersion's_part_of_PBE0's_value_kJ_per_mol": -9.9}, "saddle_in_PBE0-D3(BJ)": {"imaginary_wavenumber_cm⁻¹": 243, "breaking": [{"bond": "Si–H", "length_Å": 1.719, "order": 0.42}, {"bond": "W–F", "length_Å": 2.082, "order": 0.33}], "forming": [{"bond": "W–H", "length_Å": 1.827, "order": 0.4}, {"bond": "F–Si", "length_Å": 1.873, "order": 0.3}], "moving_hydrogen's_intrinsic_charge_e": -0.21, "centre's_intrinsic_charge_e": 1.91, "atoms_Å": "W 0.000 0.000 0.000; O 0.808 -1.444 0.336; O 0.823 0.774 -1.255; F 0.173 1.074 1.505; F -2.015 0.334 0.403; Si -2.802 -0.751 -0.905; H -1.109 -0.829 -1.193; H -2.753 -1.334 -2.278; H -3.833 0.304 -1.012; H -3.050 -1.858 0.036"}}, "rates": {"method": "Transition-state theory for this one path, with no tunnelling or recrossing, for a free precursor molecule in 100 Pa of the co-reactant. It's capped where the step or its reverse would outrun the collisions of hard spheres 5 Å across. It's the forward rate alone, in the high-pressure limit, so a small molecule at a reactor's pressure can be far slower, and a surface far faster. The rates aren't checked against measurements, and an error of 10 kJ/mol changes one 8-fold at 300 °C. The methods share their entropies, whose error can be tenfold too, and isn't in the spread.", "200 °C": {"log10_of_the_rate_per_s": {"ωB97M-V": -4.3, "PBE0-D3(BJ)": -4.2, "r²SCAN-D4": -4.4, "ωB97M(2)": -3.9, "CCSD(T)": -4.3}, "spread_across_methods_in_powers_of_ten": 0.4, "in_ωB97M-V": {"set_by": "the saddle", "ΔH_kJ_per_mol": 63, "log10_of_the_prefactor_of_exp(−ΔH/RT)_per_s": 2.7}}, "300 °C": {"log10_of_the_rate_per_s": {"ωB97M-V": -3.1, "PBE0-D3(BJ)": -3.0, "r²SCAN-D4": -3.1, "ωB97M(2)": -2.8, "CCSD(T)": -3.1}, "spread_across_methods_in_powers_of_ten": 0.3, "in_ωB97M-V": {"set_by": "the saddle", "ΔH_kJ_per_mol": 64, "log10_of_the_prefactor_of_exp(−ΔH/RT)_per_s": 2.7}}, "400 °C": {"log10_of_the_rate_per_s": {"ωB97M-V": -2.2, "PBE0-D3(BJ)": -2.1, "r²SCAN-D4": -2.2, "ωB97M(2)": -1.9, "CCSD(T)": -2.2}, "spread_across_methods_in_powers_of_ten": 0.3, "in_ωB97M-V": {"set_by": "the saddle", "ΔH_kJ_per_mol": 64, "log10_of_the_prefactor_of_exp(−ΔH/RT)_per_s": 2.8}}}, "species": [{"species": "WO2F2", "name": "difluorodioxotungsten", "formula": "F2O2W", "spin": "singlet", "starts_relaxed": {"by the learned potential": 16, "by DFT, until clearly higher": 3}, "in_PBE0-D3(BJ)": {"bonds_to_the_centre": [{"ligand": "O", "count": 2, "distances_Å": {"W–O": 1.687}, "bond_order": 1.84, "relaxed_force_constant_N_per_m": 952, "ligand's_intrinsic_charge_e": -0.57}, {"ligand": "F", "count": 2, "distances_Å": {"W–F": 1.842}, "bond_order": 0.74, "relaxed_force_constant_N_per_m": 507, "ligand's_intrinsic_charge_e": -0.47}], "angles_degrees": {"F–W–F": [113], "F–W–O": [109], "O–W–O": [107]}, "centre's_charge_e": {"intrinsic": 2.09, "Bader": 3.02}, "dipole_moment_D": 1.71, "highest_filled_level_eV": -9.81, "orbital_gap_eV": 7.22, "zero_point_energy_kJ_per_mol": 29.1, "entropy_at_298_K_J_per_mol_K": 321, "strongest_harmonic_infrared_bands_[cm⁻¹,km/mol]": [[233, 10], [268, 20], [718, 224], [1035, 211], [1083, 61]], "atoms_Å": "W 0.000 0.000 0.000; O 0.428 -1.630 -0.074; O 0.058 0.594 -1.578; F 1.231 0.903 1.031; F -1.722 0.146 0.640"}}, {"species": "SiH4", "name": "silane", "formula": "H4Si", "smiles": "[SiH4]", "spin": "singlet"}, {"species": "WO2HF", "name": "fluorohydridodioxotungsten", "formula": "HFO2W", "spin": "singlet", "starts_relaxed": {"by the learned potential": 16, "by DFT, until clearly higher": 3}, "in_PBE0-D3(BJ)": {"bonds_to_the_centre": [{"ligand": "O", "count": 2, "distances_Å": {"W–O": 1.687}, "bond_order": 1.88, "relaxed_force_constant_N_per_m": 946, "ligand's_intrinsic_charge_e": -0.55}, {"ligand": "H", "count": 1, "distances_Å": {"W–H": 1.71}, "bond_order": 0.81, "relaxed_force_constant_N_per_m": 244, "ligand's_intrinsic_charge_e": -0.22}, {"ligand": "F", "count": 1, "distances_Å": {"W–F": 1.848}, "bond_order": 0.72, "relaxed_force_constant_N_per_m": 489, "ligand's_intrinsic_charge_e": -0.48}], "angles_degrees": {"F–W–H": [113], "F–W–O": [114], "H–W–O": [103], "O–W–O": [108]}, "centre's_charge_e": {"intrinsic": 1.81, "Bader": 2.73}, "dipole_moment_D": 2.04, "highest_filled_level_eV": -9.7, "orbital_gap_eV": 6.64, "zero_point_energy_kJ_per_mol": 42.0, "entropy_at_298_K_J_per_mol_K": 309, "strongest_harmonic_infrared_bands_[cm⁻¹,km/mol]": [[210, 18], [732, 114], [1034, 200], [1084, 60], [2056, 59]], "atoms_Å": "W 0.000 0.000 0.000; O -1.114 0.070 -1.265; O -0.639 0.847 1.312; H 1.253 1.031 -0.541; F 0.593 -1.703 0.404"}}, {"species": "SiH3F", "name": "fluorosilane", "formula": "H3FSi", "spin": "singlet", "starts_relaxed": {"by the learned potential": 16, "by DFT, until clearly higher": 3}, "in_PBE0-D3(BJ)": {"bonds_to_the_centre": [{"ligand": "H", "count": 3, "distances_Å": {"Si–H": 1.481}, "bond_order": 0.93, "relaxed_force_constant_N_per_m": 290, "ligand's_intrinsic_charge_e": -0.15}, {"ligand": "F", "count": 1, "distances_Å": {"Si–F": 1.601}, "bond_order": 0.66, "relaxed_force_constant_N_per_m": 518, "ligand's_intrinsic_charge_e": -0.57}], "angles_degrees": {"F–Si–H": [108], "H–Si–H": [111]}, "centre's_charge_e": {"intrinsic": 1.01, "Bader": 2.88}, "dipole_moment_D": 1.3, "highest_filled_level_eV": -9.79, "orbital_gap_eV": 9.32, "zero_point_energy_kJ_per_mol": 71.4, "entropy_at_298_K_J_per_mol_K": 239, "strongest_harmonic_infrared_bands_[cm⁻¹,km/mol]": [[717, 103], [871, 65], [954, 155], [979, 183], [2250, 287]], "atoms_Å": "Si 0.000 0.000 0.000; H 0.004 1.118 -0.970; H -0.949 0.270 1.104; H 1.362 -0.237 0.529; F -0.480 -1.324 -0.762"}}], "run_times": ["search over shapes, conformers and spins, with the learned potential OrbMol-v2, 4 runs (5 atoms): 10 to 17 s each on 4 vCPUs (AMD EPYC, Intel Xeon).", "PBE0-D3(BJ) relaxations and vibrations, in the DFT code, 4 runs (5 atoms): 10 to 200 s each on 4 vCPUs (AMD EPYC).", "single points in four functionals, with PBE0's charges and bond orders, in the DFT code, 4 runs (5 atoms): 12 to 37 s each on 4 vCPUs (AMD EPYC).", "PBE0 single points without and with spin–orbit coupling, in the DFT code, 5 runs (5 to 10 atoms): 2 to 8 s each on 4 vCPUs (AMD EPYC).", "CCSD(T) in a triple-zeta basis, and MP2 in a quadruple-zeta one, in the DFT code, 2 runs (5 atoms): 24 to 28 s each on 8 vCPUs (AMD EPYC).", "CCSD(T) in a triple-zeta basis, and MP2 in a quadruple-zeta one, in the DFT code, 2 runs (5 atoms): 4 to 5 s each on 4 vCPUs (AMD EPYC).", "search for the saddle point, with the learned potential OrbMol-v2 (10 atoms): 171 s on 4 vCPUs (AMD EPYC).", "PBE0-D3(BJ) saddle search and vibrations, in the DFT code (10 atoms): 351 s on 8 vCPUs (AMD EPYC).", "single points in four functionals, with PBE0's charges and bond orders, in the DFT code (10 atoms): 53 s on 8 vCPUs (AMD EPYC).", "CCSD(T) in a triple-zeta basis, and MP2 in a quadruple-zeta one, in the DFT code (10 atoms): 62 s on 16 vCPUs (AMD EPYC)."]}